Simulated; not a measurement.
{"material": "rutile TiO₂ with 2 Ga for Ti and 1 O vacancy in 12 formula units, in the lowest arrangement found, stress-free", "wanted": "its permittivity, soft modes and gap, as a capacitor's dielectric", "series": ["rutile TiO₂ with 2 M for Ti and 1 O vacancy in 12 formula units, in the lowest arrangement found, stress-free: M changes", "rutile TiO₂ with n times 2 Ga for Ti and 1 O vacancy, in the lowest arrangement found, stress-free: the share changes"], "method": "Plane-wave PAW DFT in VASP 6.6.1 (a patched build, r10), at 0 K and without spin, in a neutral periodic cell, Ti₁₀Ga₂O₂₃. It has a cutoff of 600 eV, mostly the GW potentials, a correction for Pulay stress, and 8 k-points, moved a quarter of a step off Γ. The learned potential PET-MAD relaxed all 38 distinct arrangements of the added and missing atoms. It then searched for distortions from 212 shaken starts, and PBEsol relaxed its lowest 6 minima and went on from the lowest. The arrangements had two searches, of which the second and longer favoured symmetric ones, and replaced the first only if PBEsol put it 3 meV per formula unit lower. Each functional relaxed the atoms and the lattice itself, and went on downhill wherever a vibration at Γ was unstable, alone or with a strain, whose stiffness was taken from the learned potential. So only distortions with this cell's period were tried. Force constants are by central differences: along all 102 directions in PBEsol, and along the soft and polar ones (15 in r²SCAN+rVV10 and 17 in the LDA) in the others, with PBEsol's between the rest. Optical permittivities and Born charges are by perturbation theory, which VASP doesn't have for meta-GGAs. So each permittivity that is labelled r²SCAN+rVV10 has that functional's structure and forces, but PBEsol's optical part and Born charges on that structure. For fields of 1 MV/cm, the atoms are relaxed at fixed strain under the field's forces on their zero-field Born charges, with the symmetry that the field leaves. Gaps are on a finer mesh through Γ. A hybrid's is for the r²SCAN+rVV10 structure, as PBEsol's gap there plus the hybrid's change from it on a coarse mesh. The dielectric-dependent hybrid is PBE0 with its share of exact exchange set to 1 over PBEsol's mean optical permittivity there. In r²SCAN+rVV10 the force on an atom of Ga has a numerical ripple as it crosses the real-space grid. That was measured by sliding the whole crystal rigidly, at one k-point, and taken off the force constants, though some of it remains in the structure and in the values in a field. ", "definitions": "Permittivities are relative and at fixed strain, for one domain with classical ions at 0 K, and have no part from moving walls, hopping defects or carriers. a, b and c are the conventional axes of the ideal rutile structure, as this cell deforms them. Where it shears them, values along a, b and c are along the three perpendicular directions that lie nearest to them. A mean is a third of the trace. A numerical range is for every force constant being 0.1 eV/Å² stiffer or softer, and a permittivity is given as over a value where a direction that carries a dipole is too flat to resolve. The permittivity between two fields is the change in electric displacement over the change in field, each applied to the relaxed cell. An axis's soft mode is the lowest transverse vibration that gives at least a tenth of the ions' permittivity along it, or else the one that gives most. Where several give about a tenth, a slight change in the forces can change which that is. A negative frequency is an imaginary one. A polar distortion is one that allows a polarisation which the ions on their ideal sites wouldn't, and may be only a dopant's off-centring. Shifts are from the nearest ideal sites, less the anions' mean shift. Their polarisation has no part from the electrons, and includes that of the atoms that move around a dopant or vacancy, which isn't ferroelectricity. Space groups hold within 0.012 Å, and coordinations are Hoppe's effective ones. A cell's framework is the bonds of the cations on Ti's sites, up to 1.3 times each one's mean length. The cell counts as its phase while it keeps most of the ideal framework's bonds, gains few others, and keeps roughly its shape, so it may be tilted, distorted, or rebuilt around a dopant.", "known_errors": ["Against measurements, where the first method is judged by marks that were set beforehand. In these checks alone, a cell with any polar distortion counts as having a 1/ε of 0, since none of the measured crystals is ferroelectric.", "1/ε of rutile, anatase, SnO₂ and GeO₂ at room temperature, in r²SCAN+rVV10, PBEsol and the LDA: 7 values are off by a mean 27%, 31% and 21%, or with signs −23%, −31% and −19% (mark 20%). That misses.", "1/ε of rutile, titanates and BaZrO₃ under 50 K, in r²SCAN+rVV10, PBEsol and the LDA: 6 values are off by a mean 32%, 49% and 31%, or with signs −27%, −49% and −2.7% (mark 20%). That misses.", "1/ε between undoped oxides or their axes, in r²SCAN+rVV10, PBEsol and the LDA: 20 changes are off by 23%, 24% and 26% of their mean size (mark 50%); the sign is right in 20, 20 and 20 of 20 (mark 80%). That passes. Scored again afterwards, with each polar cell's own permittivity: 20 changes are off by 24%, 26% and 26% of their mean size; the sign is right in 20, 19 and 20 of 20.", "1/ε with doping or alloying, in rutile, perovskites and MgO, where Al in rutile has only a sign, in r²SCAN+rVV10, PBEsol and the LDA: 7 changes are off by 132%, 122% and 136% of their mean size (mark 50%); the sign is right in 8, 5 and 7 of 10 (mark 80%). That misses. Scored again afterwards, with each polar cell's own permittivity: 7 changes are off by 62%, 72% and 63% of their mean size; the sign is right in 8, 6 and 7 of 10.", "SrTiO₃'s permittivity between ±1 MV/cm at room temperature, from a fit that is probably extrapolated, and which of two directions in rutile a field lowers more, in r²SCAN+rVV10, PBEsol and the LDA: 1 value is off by 39%, 54% and 17%, or with signs 39%, 54% and 17% (mark 30%); the sign is right in 1, 1 and 1 of 1 (mark 100%). That misses.", "Undoped oxides' soft modes at room temperature, in r²SCAN+rVV10, PBEsol and the LDA: 11 values are off by a mean 17%, 27% and 15%, or with signs −14%, −27% and −9% (mark 15%). That misses.", "Undoped oxides' lattice constants at room temperature, in r²SCAN+rVV10, PBEsol and the LDA: 12 values are off by a mean 0.2%, 0.3% and 1.2%, or with signs −0.2%, −0.3% and −1.2% (mark 0.5%). That passes.", "Undoped oxides' optical permittivity, which for the first method is PBEsol's on its structure, in r²SCAN+rVV10, PBEsol and the LDA: 7 values are off by a mean 15%, 16% and 15%, or with signs 15%, 16% and 15% (mark 10%). That misses.", "Undoped oxides' gaps, mostly optical ones, in HSE06, the dielectric-dependent hybrid, r²SCAN+rVV10, PBEsol and the LDA: 18 values are off by a mean 8%, 6%, 29%, 42% and 40%, or with signs −2.6%, 3.0%, −29%, −42% and −40% (mark 10%); 11 changes are off by 38%, 20%, 38%, 48% and 43% of their mean size (mark 50%); the sign is right in 10, 11, 10, 9 and 10 of 11 (mark 80%). That passes.", "Undoped rutile TiO₂ is much too soft here. Its permittivity in r²SCAN+rVV10 is about 270 along a and 440 along c, against a measured 90 and 167 at room temperature, and 115 and 251 at 4 K (Samara and Peercy). So it probably turns polar too readily with strain or dopants. In PBEsol even the stress-free crystal distorts, by its vibration at (½, ½, ¼), which the real one doesn't.", "A ferroelectric cell's permittivity is that of one frozen domain. So a dopant or strain that makes it more polar can lower it here, and yet raise it at room temperature, by bringing the Curie point nearer. No such permittivity has a check against measurements.", "A finer k-mesh moved a soft mode's force constant by up to 0.1 eV/Å² in rutile, anatase and SrTiO₃, which is about 3% of a permittivity of 100, and 30% of one of 1,000. Equivalent axes can differ by as much. Four cases were repeated whole on finer meshes, which moved their gaps by under 1%.", "In the first 63 repeats in Quantum ESPRESSO, with other potentials, PBEsol's 1/ε differed by a median 3%. Soft crystals differed more: KTaO₃'s permittivity was about 330 here and 2,500 there, and BaO's 109 and 75.", "A doped cell is one arrangement, and not an average over them. So the arrangement, and the cell's shape, can decide the sign of a change, and of a trend with the share.", "The learned potential slightly favours polar forms. Of the first 135 cells that were searched again from another seed, two ended lower, by 1 and 4 meV per formula unit. "], "doubts": ["Some of these results are doubtful; see the notes after them."], "principal_static_permittivities": {"r²SCAN+rVV10": [76.7, 140, 457], "LDA": [73.5, 122, 366]}, "optical_permittivity_along_a_b_c": {"LDA": [6.43, 6.43, 7.66]}, "its_share_of_the_ions'_permittivity": {"r²SCAN+rVV10": [0.37, 0.37, 0.63], "LDA": [0.22, 0.22, 0.68]}, "gap_eV": {"r²SCAN+rVV10": 2.31, "LDA": 1.88, "HSE06": 3.52, "dielectric-dependent hybrid": 3.28}, "dielectric-dependent_hybrid's_share_of_exact_exchange": 0.147, "space_group": {"r²SCAN+rVV10": "Pmm2, whose arrangement is itself polar", "PBEsol": "Pmm2, whose arrangement is itself polar", "LDA": "Pmm2, whose arrangement is itself polar"}, "a_b_c_A": {"r²SCAN+rVV10": [4.581, 4.581, 2.96], "LDA": [4.549, 4.549, 2.928]}, "angles_deg": {"r²SCAN+rVV10": [90.0, 90.0, 91.2], "LDA": [90.0, 90.0, 91.2]}, "volume_per_formula_unit_A3": {"r²SCAN+rVV10": 31.04, "LDA": 30.29}, "polarisation_of_the_ions'_shifts_by_formal_charges_uC_per_cm2": {"r²SCAN+rVV10": 2.5, "LDA": 1.9}, "what_explains_them_in_r²SCAN+rVV10": {"by_element": {"Ti": {"shortest_bond_A": 1.817, "coordination": 5.8, "largest_shift_A": 0.39}, "Ga": {"shortest_bond_A": 1.868, "coordination": 5.0, "largest_shift_A": 0.22}, "O": {"largest_shift_A": 0.21}}, "framework's_bonds": {"ideal": 69, "lost": 0, "new": 0}, "cations_on_the_sites_beside_each_anion_vacancy": ["Ga Ga Ti"], "valence_edge": {"elements'_shares": {"O": 0.98}}}, "r²SCAN+rVV10_structure": {"cell_A": [[4.532, 4.532, 0.0], [4.629, -4.629, 0.0], [0.0, 0.0, -8.879]], "fractional_positions": {"Ti": "0.0000 0.4856 0.8318; 0.0000 0.5013 0.5000; 0.0000 0.4856 0.1682; 0.5000 0.0283 0.8332; 0.0000 0.0012 0.6656; 0.5000 0.9392 0.5000; 0.0000 0.0012 0.3344; 0.5000 0.0283 0.1668; 0.0000 0.9807 0.0000; 0.5000 0.5294 0.0000", "Ga": "0.5000 0.5202 0.6863; 0.5000 0.5202 0.3137", "O": "0.0000 0.1906 0.8313; 0.0000 0.8017 0.8317; 0.1990 0.4914 0.6653; 0.0000 0.1905 0.5000; 0.0000 0.8003 0.5000; 0.1990 0.4914 0.3347; 0.0000 0.1906 0.1687; 0.0000 0.8017 0.1683; 0.1951 0.4968 0.0000; 0.5000 0.3091 0.8337; 0.3083 0.0031 0.6588; 0.6917 0.0031 0.6588; 0.3083 0.0031 0.3412; 0.6917 0.0031 0.3412; 0.5000 0.3091 0.1663; 0.3037 0.0103 0.0000; 0.6963 0.0103 0.0000; 0.5000 0.7131 0.8414; 0.5000 0.6616 0.5000; 0.5000 0.7131 0.1586; 0.8010 0.4914 0.6653; 0.8010 0.4914 0.3347; 0.8049 0.4968 0.0000"}}, "notes_on_the_results": {"doubts": ["In r²SCAN+rVV10 and PBEsol a vibration that carries a dipole is so soft that the static permittivity along c (the most polarisable axis in PBEsol) is uncertain by more than 20%.", "The functionals differ more than twofold on the static permittivity along c (the most polarisable axis in PBEsol).", "In r²SCAN+rVV10, PBEsol and the LDA the cell is polar, so its permittivity may be a frozen ferroelectric's, and far from that at room temperature.", "In PBEsol a vibration is so flat that the space group, and the directions of any tilts or polarisation, aren't settled."]}, "run_times": ["a search with the learned potential PET-MAD, 3 runs (35 atoms): 161 to 303 s each on 16 vCPUs (AMD EPYC).", "a search with the learned potential PET-MAD, 3 runs (35 atoms): 246 to 313 s each on 32 vCPUs (AMD EPYC, Intel Xeon).", "PBEsol relaxation in VASP, 17 runs (35 atoms): 250 to 1,157 s each on 32 vCPUs (AMD EPYC, Intel Xeon).", "PBEsol forces on displaced atoms in VASP, 9 runs (35 atoms): 1,411 to 2,318 s each on 32 vCPUs (AMD EPYC, Intel Xeon).", "r²SCAN+rVV10 relaxation in VASP, 5 runs (35 atoms): 684 to 2,133 s each on 32 vCPUs (AMD EPYC, Intel Xeon).", "PBEsol permittivity and Born charges by perturbation theory in VASP, 3 runs (35 atoms): 787 to 2,844 s each on 32 vCPUs (AMD EPYC).", "r²SCAN+rVV10 forces on displaced atoms in VASP, 8 runs (35 atoms): 948 to 1,943 s each on 32 vCPUs (AMD EPYC, Intel Xeon).", "r²SCAN+rVV10 forces on a crystal that slides across the grid in VASP, 3 runs (35 atoms): 381 to 1,307 s each on 16 vCPUs (AMD EPYC, Intel Xeon).", "r²SCAN+rVV10 relaxation under constant forces in VASP, 3 runs (35 atoms): 1,205 to 1,395 s each on 32 vCPUs (AMD EPYC).", "r²SCAN+rVV10 levels on a fine mesh in VASP (35 atoms): 539 s on 32 vCPUs (Intel Xeon).", "PBEsol relaxation under constant forces in VASP (35 atoms): 909 s on 32 vCPUs (AMD EPYC).", "PBEsol levels on a fine mesh in VASP, 4 runs (35 atoms): 236 to 436 s each on 32 vCPUs (AMD EPYC, Intel Xeon).", "LDA relaxation in VASP, 3 runs (35 atoms): 219 to 633 s each on 32 vCPUs (AMD EPYC, Intel Xeon).", "LDA forces on displaced atoms in VASP, 5 runs (35 atoms): 243 to 1,097 s each on 32 vCPUs (AMD EPYC, Intel Xeon).", "LDA permittivity and Born charges by perturbation theory in VASP (35 atoms): 1,024 s on 32 vCPUs (Intel Xeon).", "LDA relaxation under constant forces in VASP (35 atoms): 511 s on 32 vCPUs (AMD EPYC).", "LDA levels on a fine mesh in VASP (35 atoms): 225 s on 32 vCPUs (Intel Xeon).", "HSE06 single point in VASP, 3 runs (35 atoms): 746 to 1,352 s each on 32 vCPUs (AMD EPYC).", "dielectric-dependent hybrid single point in VASP (35 atoms): 1,215 s on 32 vCPUs (Intel Xeon)."]}